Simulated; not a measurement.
{"series": "A free film of a compound in the phase monoclinic (P2₁/c) with (100) faces, 3 layers of cations thick, at its crystal's own lattice, bare", "what_changes": "the compound", "about": "These values are gathered from the members' own records, and the series may have further members that aren't given here. A pair of members is compared in the methods that have both. The methods disagree on it if two put it in opposite orders, each by more than any stated margin, and it's otherwise too close to tell if one is within that margin. Signs are counted likewise. A percentage is null where the mean size is within the margin. Agreement between methods doesn't show that they're right.", "quantities": [{"quantity": "the mean surface energy of its two faces, in J/m²", "methods_and_checks": ["Single points, in VASP unless another code is named, on r²SCAN+rVV10 structures that the learned potential PET-MAD searched, at 0 K with static nuclei. One-shot HSE06 is HSE06's energy and levels on r²SCAN+rVV10's orbitals, without self-consistency. r²SCAN+rVV10's bare surface energies, as means over Wulff shapes, against 17 measured on oxides, nearly all by calorimetry on powders: 28% off on average (our mark is 25%), and 7 are too large in size; the changes between them are 79% off (mark 50%), and 37 of 49 go the right way. This missed our marks. The measurements disagree too: monoclinic ZrO2 has 3.45 J/m² by its heat of solution (Radha et al., 2009), and 1.93 by that of adsorbing water (Drazin and Castro, 2015). r²SCAN+rVV10's shifts of the outer atoms, against 18 from diffraction on TiO2, Al2O3, MgO and ZnO: 64% off on average (our mark is 40%), and 12 are too large in size; 16 of 18 have the right sign. This missed our marks. A search with twice the effort, from another seed, found a lower form, by over 0.02 J/m², in 0 of 40 bare films that keep their phase. The largest gain was 0.00 J/m², or 0% of their mean surface energy. The records give the forms so found, but a film with no such start may have missed as much."], "members": [{"member": "HfO2", "note": "A film that we count as having left this phase is 0.64 J/m² lower in r²SCAN+rVV10. Any faces with which it leaves its phase are passed over, so its faces needn't be those that it has at other thicknesses. Its cut leaves two unlike faces.", "r²SCAN+rVV10": 2.549, "r²SCAN": 2.315, "PBEsol": 2.185, "LDA": 2.419, "one-shot HSE06": 2.17, "HSE06": 2.165}, {"member": "ZrO2", "note": "A film that we count as having left this phase is 0.58 J/m² lower in r²SCAN+rVV10. Any faces with which it leaves its phase are passed over, so its faces needn't be those that it has at other thicknesses. Its cut leaves two unlike faces.", "r²SCAN+rVV10": 2.308, "r²SCAN": 2.093, "PBEsol": 1.984, "LDA": 2.219, "one-shot HSE06": 1.99, "HSE06": 1.99}, {"member": "Hf0.5Zr0.5O2", "note": "A film that we count as having left this phase is 0.61 J/m² lower in r²SCAN+rVV10. Any faces with which it leaves its phase are passed over, so its faces needn't be those that it has at other thicknesses. Its cut leaves two unlike faces.", "r²SCAN+rVV10": 2.418, "r²SCAN": 2.193, "PBEsol": 2.077, "LDA": 2.311, "one-shot HSE06": 2.072, "HSE06": 2.068}], "agreement": {"margin": 0.02, "all methods": {"on_each_member's_sign": {"agree": 3, "disagree": 0}, "on_each_pair's_order": {"agree": 3, "disagree": 0}}, "r²SCAN against r²SCAN+rVV10": {"on_each_member's_sign": {"agree": 3, "disagree": 0}, "on_each_pair's_order": {"agree": 3, "disagree": 0}, "mean_difference": -0.225, "mean_absolute_difference_as_percent_of_the_mean_size": 9.3, "mean_absolute_difference_in_changes_between_members_as_percent_of_their_mean_size": 7.9}, "PBEsol against r²SCAN+rVV10": {"on_each_member's_sign": {"agree": 3, "disagree": 0}, "on_each_pair's_order": {"agree": 3, "disagree": 0}, "mean_difference": -0.343, "mean_absolute_difference_as_percent_of_the_mean_size": 14.1, "mean_absolute_difference_in_changes_between_members_as_percent_of_their_mean_size": 16.6}, "LDA against r²SCAN+rVV10": {"on_each_member's_sign": {"agree": 3, "disagree": 0}, "on_each_pair's_order": {"agree": 3, "disagree": 0}, "mean_difference": -0.109, "mean_absolute_difference_as_percent_of_the_mean_size": 4.5, "mean_absolute_difference_in_changes_between_members_as_percent_of_their_mean_size": 17.0}, "one-shot HSE06 against r²SCAN+rVV10": {"on_each_member's_sign": {"agree": 3, "disagree": 0}, "on_each_pair's_order": {"agree": 3, "disagree": 0}, "mean_difference": -0.348, "mean_absolute_difference_as_percent_of_the_mean_size": 14.3, "mean_absolute_difference_in_changes_between_members_as_percent_of_their_mean_size": 25.3}, "HSE06 against r²SCAN+rVV10": {"on_each_member's_sign": {"agree": 3, "disagree": 0}, "on_each_pair's_order": {"agree": 3, "disagree": 0}, "mean_difference": -0.351, "mean_absolute_difference_as_percent_of_the_mean_size": 14.5, "mean_absolute_difference_in_changes_between_members_as_percent_of_their_mean_size": 27.4}}}, {"quantity": "the film's energy over the compound's usual crystal, in meV per cation", "methods_and_checks": ["Single points, in VASP unless another code is named, on r²SCAN+rVV10 structures that the learned potential PET-MAD searched, at 0 K with static nuclei. One-shot HSE06 is HSE06's energy and levels on r²SCAN+rVV10's orbitals, without self-consistency. r²SCAN+rVV10's bare surface energies, as means over Wulff shapes, against 17 measured on oxides, nearly all by calorimetry on powders: 28% off on average (our mark is 25%), and 7 are too large in size; the changes between them are 79% off (mark 50%), and 37 of 49 go the right way. This missed our marks. The measurements disagree too: monoclinic ZrO2 has 3.45 J/m² by its heat of solution (Radha et al., 2009), and 1.93 by that of adsorbing water (Drazin and Castro, 2015). r²SCAN+rVV10's shifts of the outer atoms, against 18 from diffraction on TiO2, Al2O3, MgO and ZnO: 64% off on average (our mark is 40%), and 12 are too large in size; 16 of 18 have the right sign. This missed our marks. A search with twice the effort, from another seed, found a lower form, by over 0.02 J/m², in 0 of 40 bare films that keep their phase. The largest gain was 0.00 J/m², or 0% of their mean surface energy. The records give the forms so found, but a film with no such start may have missed as much."], "members": [{"member": "HfO2", "note": "A film that we count as having left this phase is 0.64 J/m² lower in r²SCAN+rVV10. Any faces with which it leaves its phase are passed over, so its faces needn't be those that it has at other thicknesses. Its cut leaves two unlike faces.", "r²SCAN+rVV10": 1442.7, "r²SCAN": 1310.1, "PBEsol": 1236.9, "LDA": 1369.4, "one-shot HSE06": 1228.4, "HSE06": 1225.2}, {"member": "ZrO2", "note": "A film that we count as having left this phase is 0.58 J/m² lower in r²SCAN+rVV10. Any faces with which it leaves its phase are passed over, so its faces needn't be those that it has at other thicknesses. Its cut leaves two unlike faces.", "r²SCAN+rVV10": 1329.9, "r²SCAN": 1205.7, "PBEsol": 1143.3, "LDA": 1278.3, "one-shot HSE06": 1146.3, "HSE06": 1146.3}, {"member": "Hf0.5Zr0.5O2", "note": "A film that we count as having left this phase is 0.61 J/m² lower in r²SCAN+rVV10. Any faces with which it leaves its phase are passed over, so its faces needn't be those that it has at other thicknesses. Its cut leaves two unlike faces.", "r²SCAN+rVV10": 1380.3, "r²SCAN": 1251.8, "PBEsol": 1185.6, "LDA": 1319.7, "one-shot HSE06": 1182.7, "HSE06": 1181.0}], "agreement": {"margin": 3.0, "all methods": {"on_each_member's_sign": {"agree": 3, "disagree": 0}, "on_each_pair's_order": {"agree": 3, "disagree": 0}}, "r²SCAN against r²SCAN+rVV10": {"on_each_member's_sign": {"agree": 3, "disagree": 0}, "on_each_pair's_order": {"agree": 3, "disagree": 0}, "mean_difference": -128.0, "mean_absolute_difference_as_percent_of_the_mean_size": 9.3, "mean_absolute_difference_in_changes_between_members_as_percent_of_their_mean_size": 7.4}, "PBEsol against r²SCAN+rVV10": {"on_each_member's_sign": {"agree": 3, "disagree": 0}, "on_each_pair's_order": {"agree": 3, "disagree": 0}, "mean_difference": -196.0, "mean_absolute_difference_as_percent_of_the_mean_size": 14.1, "mean_absolute_difference_in_changes_between_members_as_percent_of_their_mean_size": 17.0}, "LDA against r²SCAN+rVV10": {"on_each_member's_sign": {"agree": 3, "disagree": 0}, "on_each_pair's_order": {"agree": 3, "disagree": 0}, "mean_difference": -61.8, "mean_absolute_difference_as_percent_of_the_mean_size": 4.5, "mean_absolute_difference_in_changes_between_members_as_percent_of_their_mean_size": 19.2}, "one-shot HSE06 against r²SCAN+rVV10": {"on_each_member's_sign": {"agree": 3, "disagree": 0}, "on_each_pair's_order": {"agree": 3, "disagree": 0}, "mean_difference": -198.0, "mean_absolute_difference_as_percent_of_the_mean_size": 14.3, "mean_absolute_difference_in_changes_between_members_as_percent_of_their_mean_size": 27.2}, "HSE06 against r²SCAN+rVV10": {"on_each_member's_sign": {"agree": 3, "disagree": 0}, "on_each_pair's_order": {"agree": 3, "disagree": 0}, "mean_difference": -200.0, "mean_absolute_difference_as_percent_of_the_mean_size": 14.5, "mean_absolute_difference_in_changes_between_members_as_percent_of_their_mean_size": 30.1}}}, {"quantity": "the film's gap, in eV", "methods_and_checks": ["Single points, in VASP unless another code is named, on r²SCAN+rVV10 structures that the learned potential PET-MAD searched, at 0 K with static nuclei. One-shot HSE06 is HSE06's energy and levels on r²SCAN+rVV10's orbitals, without self-consistency. The crystals' ionisation energies in HSE06, one-shot or self-consistent, against 9 from photoemission on oxides and GaN: 7% off on average (our mark is 10%), and 3 are too large in size; the changes between them are 71% off (mark 50%), and 24 of 27 go the right way. This missed our marks. A search with twice the effort, from another seed, found a lower form, by over 0.02 J/m², in 0 of 40 bare films that keep their phase. The largest gain was 0.00 J/m², or 0% of their mean surface energy. The records give the forms so found, but a film with no such start may have missed as much. One-shot gaps are wider than self-consistent ones by 10% in TiO2, 32% in CeO2, and within 5% of them in our other compounds that had both."], "members": [{"member": "HfO2", "note": "A film that we count as having left this phase is 0.64 J/m² lower in r²SCAN+rVV10. Any faces with which it leaves its phase are passed over, so its faces needn't be those that it has at other thicknesses. Its cut leaves two unlike faces.", "r²SCAN+rVV10": 3.12, "one-shot HSE06": 4.18, "HSE06": 4.07}, {"member": "ZrO2", "note": "A film that we count as having left this phase is 0.58 J/m² lower in r²SCAN+rVV10. Any faces with which it leaves its phase are passed over, so its faces needn't be those that it has at other thicknesses. Its cut leaves two unlike faces.", "r²SCAN+rVV10": 3.32, "one-shot HSE06": 4.37, "HSE06": 4.27}, {"member": "Hf0.5Zr0.5O2", "note": "A film that we count as having left this phase is 0.61 J/m² lower in r²SCAN+rVV10. Any faces with which it leaves its phase are passed over, so its faces needn't be those that it has at other thicknesses. Its cut leaves two unlike faces.", "r²SCAN+rVV10": 3.24, "one-shot HSE06": 4.3, "HSE06": 4.19}], "agreement": {"margin": 0.05, "all methods": {"on_each_member's_sign": {"agree": 3, "disagree": 0}, "on_each_pair's_order": {"agree": 3, "disagree": 0}}, "one-shot HSE06 against r²SCAN+rVV10": {"on_each_member's_sign": {"agree": 3, "disagree": 0}, "on_each_pair's_order": {"agree": 3, "disagree": 0}, "mean_difference": 1.06, "mean_absolute_difference_as_percent_of_the_mean_size": 32.7, "mean_absolute_difference_in_changes_between_members_as_percent_of_their_mean_size": 5.0}, "HSE06 against r²SCAN+rVV10": {"on_each_member's_sign": {"agree": 3, "disagree": 0}, "on_each_pair's_order": {"agree": 3, "disagree": 0}, "mean_difference": 0.95, "mean_absolute_difference_as_percent_of_the_mean_size": 29.4, "mean_absolute_difference_in_changes_between_members_as_percent_of_their_mean_size": 0.0}}}, {"quantity": "the crystal's ionisation energy through the film's faces, as their mean, in eV", "methods_and_checks": ["Single points, in VASP unless another code is named, on r²SCAN+rVV10 structures that the learned potential PET-MAD searched, at 0 K with static nuclei. One-shot HSE06 is HSE06's energy and levels on r²SCAN+rVV10's orbitals, without self-consistency. The crystals' ionisation energies in HSE06, one-shot or self-consistent, against 9 from photoemission on oxides and GaN: 7% off on average (our mark is 10%), and 3 are too large in size; the changes between them are 71% off (mark 50%), and 24 of 27 go the right way. This missed our marks. A search with twice the effort, from another seed, found a lower form, by over 0.02 J/m², in 0 of 40 bare films that keep their phase. The largest gain was 0.00 J/m², or 0% of their mean surface energy. The records give the forms so found, but a film with no such start may have missed as much. One-shot gaps are wider than self-consistent ones by 10% in TiO2, 32% in CeO2, and within 5% of them in our other compounds that had both."], "members": [{"member": "HfO2", "note": "A film that we count as having left this phase is 0.64 J/m² lower in r²SCAN+rVV10. Any faces with which it leaves its phase are passed over, so its faces needn't be those that it has at other thicknesses. Its cut leaves two unlike faces.", "r²SCAN+rVV10": 7.51, "one-shot HSE06": 8.25, "HSE06": 8.24}, {"member": "ZrO2", "note": "A film that we count as having left this phase is 0.58 J/m² lower in r²SCAN+rVV10. Any faces with which it leaves its phase are passed over, so its faces needn't be those that it has at other thicknesses. Its cut leaves two unlike faces.", "r²SCAN+rVV10": 7.34, "one-shot HSE06": 8.08, "HSE06": 8.07}, {"member": "Hf0.5Zr0.5O2", "note": "A film that we count as having left this phase is 0.61 J/m² lower in r²SCAN+rVV10. Any faces with which it leaves its phase are passed over, so its faces needn't be those that it has at other thicknesses. Its cut leaves two unlike faces.", "r²SCAN+rVV10": 7.4, "one-shot HSE06": 8.14, "HSE06": 8.13}], "agreement": {"margin": 0.05, "all methods": {"on_each_member's_sign": {"agree": 3, "disagree": 0}, "on_each_pair's_order": {"agree": 3, "disagree": 0}}, "one-shot HSE06 against r²SCAN+rVV10": {"on_each_member's_sign": {"agree": 3, "disagree": 0}, "on_each_pair's_order": {"agree": 3, "disagree": 0}, "mean_difference": 0.74, "mean_absolute_difference_as_percent_of_the_mean_size": 10.0, "mean_absolute_difference_in_changes_between_members_as_percent_of_their_mean_size": 0.0}, "HSE06 against r²SCAN+rVV10": {"on_each_member's_sign": {"agree": 3, "disagree": 0}, "on_each_pair's_order": {"agree": 3, "disagree": 0}, "mean_difference": 0.73, "mean_absolute_difference_as_percent_of_the_mean_size": 9.8, "mean_absolute_difference_in_changes_between_members_as_percent_of_their_mean_size": 0.0}}}, {"quantity": "the mean surface stress, in N/m", "methods_and_checks": ["Single points, in VASP unless another code is named, on r²SCAN+rVV10 structures that the learned potential PET-MAD searched, at 0 K with static nuclei. One-shot HSE06 is HSE06's energy and levels on r²SCAN+rVV10's orbitals, without self-consistency. It hasn't been checked against measurements. A search with twice the effort, from another seed, found a lower form, by over 0.02 J/m², in 0 of 40 bare films that keep their phase. The largest gain was 0.00 J/m², or 0% of their mean surface energy. The records give the forms so found, but a film with no such start may have missed as much."], "members": [{"member": "HfO2", "note": "A film that we count as having left this phase is 0.64 J/m² lower in r²SCAN+rVV10. Any faces with which it leaves its phase are passed over, so its faces needn't be those that it has at other thicknesses. Its cut leaves two unlike faces.", "r²SCAN+rVV10": 0.26}, {"member": "ZrO2", "note": "A film that we count as having left this phase is 0.58 J/m² lower in r²SCAN+rVV10. Any faces with which it leaves its phase are passed over, so its faces needn't be those that it has at other thicknesses. Its cut leaves two unlike faces.", "r²SCAN+rVV10": 0.26}, {"member": "Hf0.5Zr0.5O2", "note": "A film that we count as having left this phase is 0.61 J/m² lower in r²SCAN+rVV10. Any faces with which it leaves its phase are passed over, so its faces needn't be those that it has at other thicknesses. Its cut leaves two unlike faces.", "r²SCAN+rVV10": 0.23}]}]}